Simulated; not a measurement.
{"step": "H in the N vacancy → the vacancy + H on a nearby anion, in a cell of charge +2", "site": "a vacancy of N", "place": "1.4 Å into the Al₀.₂₅Ga₀.₇₅N from interface 1, the metal face, (0001), of Al₀.₂₅Ga₀.₇₅N under Si₃N₄", "stack": "Si₃N₄ on the polar faces of Al₀.₂₅Ga₀.₇₅N", "series": ["the reactions of one N vacancy (at N133, a vacancy of N) in a stack of Si₃N₄ on the polar faces of Al₀.₂₅Ga₀.₇₅N, by the reagent", "the step H in the N vacancy → the vacancy + H on a nearby anion, in a cell of charge +2, at the N vacancy of Al₀.₂₅Ga₀.₇₅N in a stack of Si₃N₄ on the polar faces of Al₀.₂₅Ga₀.₇₅N, by its depth at interface 1, the metal face, (0001), of Al₀.₂₅Ga₀.₇₅N under Si₃N₄", "H in the N vacancy → the vacancy + H on a nearby anion, in a cell of charge +2, at the vacancy that N133 leaves in a stack of Si₃N₄ on the polar faces of Al₀.₂₅Ga₀.₇₅N, and in stacks of the same bonding, by the channel's share of Al"], "model": "The clean cell has 292 atoms and is 11.5 × 11.5 Å in the plane. It repeats 12 Å of Al₀.₂₅Ga₀.₇₅N and 11 Å of amorphous Si₃N₄, with no vacuum. In the plane the Al₀.₂₅Ga₀.₇₅N has r²SCAN's lattice constant of GaN (a = 3.184 Å). About a quarter of each plane's cations are Al, at random, but its band edges are an ordered alloy's. The film is one small network of about 3.0 g/cm³, which stands in for the glass. 10% of its atoms are H, which its band edges and permittivity leave out. Interface 1 has ten Ga–N and three Al–N bonds to the film. Interface 2 has seven N–Si bonds to the film, with three threefold N atoms left unbonded to it. Both faces' bonding was chosen by counting electrons, to fill every bond and to offset the crystal's polarisation. In r²SCAN the highest filled level, which lies mostly on N in the film, is 0.5 eV over the channel's valence edge. The cell has one twofold N atom, five fourfold N atoms and one fivefold Si atom. The cell has the bonds of a model of Si₃N₄ on the polar faces of GaN. That is one of 48 networks that were annealed by switching bonds under a model of springs, with 21 H atoms on chosen sorts of site. The learned potential PET-MAD relaxed the lowest, and r²SCAN chose among eight for a low energy, a clean gap, a small field in the channel and a usual density. The cell was aged until 47 anneals and pushes with PET-MAD proposed nothing that r²SCAN put 0.01 eV lower. r²SCAN then relaxed its atoms and its period. A real interface has many local structures, and this is only one.", "method": "Plane-wave PAW DFT in our DFT code, with waves that fade out about a cutoff of 510 eV and end at 561, the one k-point (¼, ¼, ¼) and 0.01 eV of Gaussian smearing. A model of springs sketched routes for this step, with its possible partners and the sides from which they meet. A learned potential followed those, and proposed 4 routes. The meta-GGA r²SCAN took a single point at each one's top, and relaxed the ends of each, with all atoms free in a fixed lattice. It ran a climbing-image nudged elastic band of five inner images on 3 of them, and the one with about the lowest top is given, with a preference for the named bonds and for low ends. The screened hybrid HSE06 then relaxed that route's ends and band again. The values in the double range-separated hybrid HISS are single points on HSE06's structures. A charge's periodic images are removed by this study's own solution of Komsa and Pasquarello's model for layered dielectrics. A band edge is the bulk's in the same functional, lined up by the potential in its layer. Every functional's start, top and end were solved with a search for lower electronic states. This is one step at one site of one model, and another mechanism can be lower. The energies have no vibrations, tunnelling or temperature.", "known_errors": "Against 10 measured activation energies of H₂'s reaction with dangling bonds and of the H's loss, with zero-point terms, HSE06 was 0.35 eV off on average (16% of their size). That missed our marks, but beat predicting no change between like cases. The others' mean misses were: HISS 0.36 eV (17%), r²SCAN 0.39 eV (18%). At the Si and Ge of a channel, its barriers counted from H₂ in the gas were on average 0.33 eV too low (21%), and its energies to free an H atom 0.48 eV too high (18%). Some of the measured barriers count from H₂ dissolved in the oxide, which could move that first error by 0.1 eV (6%) either way. Those are all in Si, SiGe, SiC or SiO₂, and no other material's, passivant's or step's energy was checked. In 162 cases drawn at random, a wider search from another seed found a top over 0.1 eV lower in r²SCAN for 11, by up to 1.05 eV (65% of its barrier). In 124 cases, VASP's r²SCAN barrier on the same structures differed by 0.01 eV on average (0.9%).", "notes": ["In r²SCAN another route's end, with the products placed otherwise, lies 0.17 eV under this one's, so the barrier from there is that much higher."], "conventions": "The reaction energy is the end's less the start's. Each is this route's own local minimum, with the reactants or the products side by side, and their lowest form can lie well under it. Atoms keep their numbers in the clean stack, but for added ones and the site's own H, which follow those, and z runs across the layers. Each near atom is given in one periodic image, so a bond may cross the cell's edge. An IAO charge is an atom's charge in our DFT code's intrinsic atomic orbitals. This thin cell's gap is wider than the bulk's, so it can hold a carrier on atoms that it would leave in a thick layer.", "bonds_in_HSE06": {"broken": ["N104–Ga118"], "formed": ["N104–H293", "Ga118–Ga146", "Ga118–Ga147"]}, "barrier_eV": {"HSE06": 2.33, "HISS": 2.61, "r²SCAN": 2.25}, "reverse_barrier_eV": {"HSE06": 1.22, "HISS": 1.39, "r²SCAN": 1.12}, "reaction_energy_eV": {"HSE06": 1.12, "HISS": 1.22, "r²SCAN": 1.13}, "agreement_of_the_functionals": {"spread_of_the_barrier": "0.36 eV, or 15% of HSE06's barrier", "all_give_the_reaction_energy_one_sign": true}, "paths": {"HSE06": {"distance_along_it_angstrom": [0.0, 0.66, 1.28, 1.93, 2.59, 3.25, 3.99], "uncorrected_energy_eV": [0.0, 0.16, 0.95, 2.34, 1.38, 1.19, 1.13], "lengths_angstrom": {"N104–Ga118": [1.9, 1.9, 1.94, 2.04, 2.41, 2.88, 2.81], "N104–H293": [3.09, 2.72, 2.17, 1.45, 1.03, 1.01, 1.01], "Ga118–Ga146": [3.38, 3.52, 3.51, 3.3, 2.93, 2.75, 2.7], "Ga118–Ga147": [3.39, 3.49, 3.47, 3.27, 2.89, 2.75, 2.74], "Ga118–H293": [2.01, 1.9, 1.76, 1.7, 1.88, 1.91, 1.95]}}, "r²SCAN": {"distance_along_it_angstrom": [0.0, 0.63, 1.35, 1.96, 2.59, 3.29, 3.97], "uncorrected_energy_eV": [0.0, 0.12, 1.04, 2.26, 1.42, 1.2, 1.14], "lengths_angstrom": {"N104–Ga118": [1.91, 1.91, 1.95, 2.05, 2.4, 2.87, 2.82], "N104–H293": [3.09, 2.76, 2.12, 1.46, 1.04, 1.02, 1.02], "Ga118–Ga146": [3.37, 3.49, 3.46, 3.26, 2.91, 2.73, 2.69], "Ga118–Ga147": [3.37, 3.45, 3.43, 3.22, 2.86, 2.74, 2.72], "Ga118–H293": [1.99, 1.9, 1.73, 1.7, 1.88, 1.89, 1.93]}}}, "hydrogen's_vibrations_in_r²SCAN": {"moving_atoms_with_all_others_held": ["H293"], "harmonic_modes_per_cm": {"start": [712, 767, 898], "top": ["1341i", 722, 1561], "end": [654, 791, 3348]}, "zero_point_energy_to_add_eV": {"barrier": {"H": -0.006, "D": -0.004}, "reverse_barrier": {"H": -0.156, "D": -0.11}, "reaction_energy": {"H": 0.15, "D": 0.106}}}, "rates": {"about": "Estimates as (kT/h) exp(−barrier/kT), with any zero-point term above, and with no entropy or tunnelling. They are for atoms that already lie as at that end, so the supply of a reactant isn't in them. A barrier under 0.15 eV has none, nor has a path with no top between its ends, or an end that is held or that lies over a dip. The isotope ratio is from the harmonic partition functions of the modes above. An error of 0.1 eV is a factor of 18 at 125 °C, and of 6 at 400 °C.", "forward at 125 °C": {"log10_per_second": {"HSE06": -16.5, "HISS": -20.0, "r²SCAN": -15.5}, "spread_in_decades": 4.5, "rate_over_that_with_D_for_every_moving_H": 1.2}, "forward at 400 °C": {"log10_per_second": {"HSE06": -4.3, "HISS": -6.3, "r²SCAN": -3.7}, "spread_in_decades": 2.6, "rate_over_that_with_D_for_every_moving_H": 1.3}, "reverse at 125 °C": {"log10_per_second": {"HSE06": -0.5, "HISS": -2.7, "r²SCAN": 0.7}, "spread_in_decades": 3.4, "rate_over_that_with_D_for_every_moving_H": 4.1}, "reverse at 400 °C": {"log10_per_second": {"HSE06": 5.2, "HISS": 3.9, "r²SCAN": 5.9}, "spread_in_decades": 2.0, "rate_over_that_with_D_for_every_moving_H": 2.5}}, "electrons_in_HSE06": {"gap of Al₀.₂₅Ga₀.₇₅N, eV": 3.72, "start": {"iao_charges": {"H293": -0.17, "Ga118": 0.82, "Ga147": 0.82, "Ga146": 0.84, "Ga149": 0.87, "N104": -0.84}, "localised orbitals over the valence edge of Al₀.₂₅Ga₀.₇₅N": [{"eV": 3.44, "spin": "both", "filling": 0.0, "largest_shares": {"H293": 0.14, "Ga149": 0.12, "Ga146": 0.09, "N135": 0.06}}]}, "top": {"iao_charges": {"H293": 0.13, "Ga118": 0.71, "Ga147": 0.77, "Ga146": 0.81, "Ga149": 0.69, "N104": -0.82}, "localised orbitals over the valence edge of Al₀.₂₅Ga₀.₇₅N": [{"eV": -0.26, "spin": "both", "filling": 1.0, "largest_shares": {"H293": 0.09, "N104": 0.09, "Ga118": 0.04, "N256": 0.04}}, {"eV": 2.55, "spin": "both", "filling": 0.0, "largest_shares": {"H293": 0.15, "Ga146": 0.15, "Ga147": 0.11, "N104": 0.08}}]}, "end": {"iao_charges": {"H293": 0.25, "Ga118": 0.49, "Ga147": 0.74, "Ga146": 0.75, "Ga149": 0.84, "N104": -0.8}, "localised orbitals over the valence edge of Al₀.₂₅Ga₀.₇₅N": [{"eV": 2.9, "spin": "both", "filling": 0.0, "largest_shares": {"Ga118": 0.18, "Ga149": 0.18, "Ga146": 0.08, "H293": 0.06}}]}}, "ends_in_HSE06": {"start": [{"atom": "H293", "bonds_angstrom": {}}, {"atom": "Ga118", "bonds_angstrom": {"N102": 1.896, "N101": 1.902, "N104": 1.905}, "bond_angles_degrees": [114.8, 115.8, 118.1]}, {"atom": "Ga147", "bonds_angstrom": {"N238": 1.861, "N134": 1.885, "N131": 1.897}, "bond_angles_degrees": [109.7, 117.8, 119.4]}, {"atom": "Ga146", "bonds_angstrom": {"N243": 1.881, "N128": 1.884, "N130": 1.921}, "bond_angles_degrees": [108.6, 111.9, 123.5]}, {"atom": "Ga149", "bonds_angstrom": {"N253": 1.837, "N135": 1.864, "N123": 1.89}, "bond_angles_degrees": [113.2, 116.4, 123.0]}, {"atom": "N104", "bonds_angstrom": {"Ga118": 1.905, "Ga108": 1.953, "Ga120": 1.98, "Ga89": 2.009}, "bond_angles_degrees": [100.6, 102.7, 109.6, 111.4, 114.8, 116.1]}], "end": [{"atom": "H293", "bonds_angstrom": {"N104": 1.013, "Ga118": 1.949}, "bond_angles_degrees": [141.6]}, {"atom": "Ga118", "bonds_angstrom": {"N101": 1.915, "N102": 1.933, "H293": 1.949, "Ga146": 2.701, "Ga147": 2.745}}, {"atom": "Ga147", "bonds_angstrom": {"N238": 1.863, "N134": 1.899, "N131": 1.921, "Ga118": 2.745}, "bond_angles_degrees": [82.0, 100.2, 109.2, 116.4, 117.9, 126.5]}, {"atom": "Ga146", "bonds_angstrom": {"N243": 1.883, "N128": 1.909, "N130": 1.937, "Ga118": 2.701}, "bond_angles_degrees": [83.9, 95.3, 108.0, 110.8, 122.8, 132.0]}, {"atom": "Ga149", "bonds_angstrom": {"N253": 1.843, "N135": 1.874, "N123": 1.897}, "bond_angles_degrees": [112.1, 115.4, 121.7]}, {"atom": "N104", "bonds_angstrom": {"H293": 1.013, "Ga108": 1.954, "Ga120": 1.97, "Ga89": 2.002}, "bond_angles_degrees": [89.9, 101.5, 106.1, 116.3, 116.9, 123.9]}]}, "near_atoms_in_HSE06_angstrom": {"start": {"H293": [-1.33, -0.42, 0.96], "N104": [0.6, 0.19, -1.37], "Ga118": [-1.19, -0.37, -1.04], "Ga149": [0.96, 0.3, 1.82], "Ga120": [1.08, 2.0, -0.73], "Ga108": [1.97, -1.12, -0.9], "N123": [2.0, -1.07, 1.04], "N102": [-2.54, 0.91, -1.43], "N101": [-1.66, -2.16, -1.45], "Ga147": [-2.63, 0.99, 1.7], "Ga146": [-1.68, -2.25, 1.72], "Ga89": [0.64, 0.16, -3.38], "N105": [-0.27, 3.2, -1.41], "N130": [-0.29, -3.38, 1.04], "N253": [0.52, 0.09, 3.59], "N97": [2.84, 2.48, -1.38], "N96": [3.72, -0.61, -1.52], "N73": [-1.15, -0.35, -3.96], "Si198": [-1.08, -0.3, 4.1], "N243": [-1.36, -1.94, 3.55], "N238": [-2.49, 0.52, 3.5], "Ga87": [-2.52, 0.94, -3.43], "Ga86": [-1.61, -2.17, -3.43], "N131": [-4.28, 0.36, 1.0], "Al116": [-4.28, 0.37, -0.9], "Al113": [-3.39, -2.69, -0.88], "N128": [-3.37, -2.72, 1.02], "N75": [1.05, 1.93, -4.01]}, "top, those over 0.1 Å from the start": {"H293": [0.0, 0.0, 0.0], "Ga118": [-1.33, -0.4, -0.98], "Ga149": [0.78, 0.24, 1.75]}, "end, those over 0.1 Å from the start": {"H293": [-0.22, 0.26, -1.43], "N104": [0.79, 0.3, -1.48], "Ga118": [-1.66, -0.55, -0.4], "Ga120": [1.14, 2.09, -0.71], "Ga89": [0.7, 0.18, -3.47]}}, "other_routes_in_r²SCAN": ["Its top lies 0.03 eV over the given one's.", "Its top lies 0.07 eV over the given one's."], "run_times": ["r²SCAN relaxation in our DFT code (292 atoms): 58 s on 16 vCPUs (AMD EPYC).", "r²SCAN single point with a search for lower states in our DFT code, 4 runs (292 atoms): 127 to 317 s each on 16 vCPUs (AMD EPYC, Intel Xeon).", "sketches of the reaction's routes from a model of springs: 4 s on 2 vCPUs (AMD EPYC).", "searches for saddles and their ends with a learned potential, and not DFT (292 atoms): 48 s on one shared H100.", "r²SCAN single point in our DFT code, 4 runs (292 atoms): 41 to 76 s each on 16 vCPUs (AMD EPYC, Intel Xeon).", "r²SCAN relaxation of a reaction's end in our DFT code, 8 runs (292 atoms): 83 to 301 s each on 16 vCPUs (AMD EPYC, Intel Xeon).", "r²SCAN elastic band in our DFT code, 3 runs (292 atoms): 877 to 1,366 s each on 16 vCPUs (Intel Xeon).", "HSE06 relaxation in our DFT code (292 atoms): 342 s on 16 vCPUs (AMD EPYC).", "HSE06 single point with a search for lower states in our DFT code, 4 runs (292 atoms): 32 to 37 s each on one H200.", "HSE06 relaxation of a reaction's end in our DFT code, 2 runs (292 atoms): 15 to 16 s each on one H200.", "HSE06 elastic band in our DFT code (292 atoms): 84 s on one H200.", "HISS single point with a search for lower states in our DFT code, 4 runs (292 atoms): 47 to 62 s each on one H200.", "r²SCAN displacements of hydrogen in our DFT code, 3 runs (292 atoms): 138 to 258 s each on 16 vCPUs (AMD EPYC, Intel Xeon)."]}